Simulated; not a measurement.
{"material": "amorphous SiO₂/largely crystalline HfO₂ with an oxide layer of 75% Tc and 25% Ba", "family": "dipole layers between amorphous silica and largely crystalline hafnia", "design": {"dopant": "Tc", "codopant": "Ba", "share": 25}, "added_cations_1e14_per_cm2": {"Ba": 1.81, "Tc": 5.44}, "method": "Learned potentials made this structure. NEP89 quenched the two films, and PET-MAD relaxed them, and then, with every mass set to 25 u, melted the middle of the stack at 5000 K, held it at 3200 K for 4.5 ps, cooled it to 1400 K in 9 ps and then to 100 K, and relaxed it. r²SCAN at 500 eV (PAW, Γ point, dipole correction) then relaxed it for up to 12 steps, towards 0.12 eV/Å. Atoms tagged 0 stayed where the potentials put them, and those tagged 2 moved as one body. The undoped stacks' and crystalline oxides' values were calculated beforehand in the DFT code, with the same PAW files. A threshold shift is the vacuum step of a blank, which is the same stack with a layer of HfO₂, less this stack's. In trials with Tc alone, no chain of bonds joined the silica to the hafnia in 8 of 11 cells. The shift of such a cell is that of two separate faces with the oxide between them, and not of a bonded gate stack.", "check_against_measurements": "This method missed its check: for six elements, differences between mean shifts were 0.32 V off, where 0.25 was allowed and predicting no change gives 0.44. That supports a large change's direction, and not its size. The other quantities are unchecked. No measured shift was compared for Ba. No measured shift was compared for Tc.", "limits": "There is no silicon channel, gate metal or fixed charge, and the layer was put at the interface by hand. The potentials have no explicit long-range electrostatics. PET-MAD's energies favour large dipoles more than r²SCAN's do, so it probably exaggerates differences between layers. The slab's free faces can set its gap. The melt's height is fixed by an assumed volume for each oxide, which the added thickness mostly repeats.", "note": "This is one small glass. Its step scatters from glass to glass by 0.6 to 1.2 V, depending on the layer, so only the mean of many is a prediction. A state's shares are as the DFT code divides it among the atoms, and another division would give other shares.", "zero_of_the_shifts": "The blank only adds HfO₂ to HfO₂, which should shift nothing, yet its vacuum step lies 0.26 ± 0.05 V from that of the stack with no layer, for an unknown cause. So the zero of these shifts is unsure by about that much, and those from the blank were mostly more negative than the measured ones.", "r2SCAN": {"vacuum_step_hafnia_less_silica_eV": 0.443, "slab_gap_eV": 0.564, "highest_filled_state_shares": {"O": 0.94, "Si": 0.0, "Hf": 0.05, "Tc": 0.0, "Ba": 0.0}, "lowest_empty_state_shares": {"O": 0.49, "Si": 0.0, "Hf": 0.02, "Tc": 0.49, "Ba": 0.0}, "threshold_shift_V": -2.035, "largest_force_left_eV_per_angstrom": 0.253, "dopants": {"Ba": {"effective_coordination_number": 4.38, "oxygen_bond_angstrom": 2.625, "share_of_its_oxygens_on_Si": 0.1, "share_of_its_oxygens_on_Hf": 0.3}, "Tc": {"effective_coordination_number": 4.08, "oxygen_bond_angstrom": 1.729, "share_of_its_oxygens_on_Si": 0.0, "share_of_its_oxygens_on_Hf": 0.4}}, "Si_O_Si_bridges": 48, "oxygens_on_one_Si": 0, "O_O_bonds": 0}, "structure_from_the_learned_potentials": {"cell_angstrom": [10.5, 10.5, 32.0], "elements": "O O O Si O O Si O O Si Si Si O O Si Si O Si O Si O Si Si Si O O Si O Si O O O Si Si O O Si O O Si O O Si O O O O O O O O O O Si O Si Si O O Si O O O O O O O O Si O O O O O O O Hf Hf Hf Hf Hf Hf O Hf O Hf O O O O Hf O Hf O O O Hf O O Hf O O O O O O Hf Hf O O O O Hf Hf O O O O O O O O O O Hf O O O O O Hf Hf Hf Hf O Hf O Hf O O O O O Hf Tc O O O O O O O O O O Tc O O Tc Ba O O O O O Ba Tc O Tc O Tc O O O O", "tags": "1001000010000011101111011111001000101000010000101111001100011000011101012112222121111112122211222211221111112121212121112122212122112222121212211111111111111111111111111111111", "positions_angstrom": [[1.1, 10.04, 12.824], [1.394, 6.51, 7.577], [8.62, 4.161, 5.32], [0.616, 6.318, 11.032], [8.257, 10.079, 8.86], [5.277, 7.773, 5.792], [3.845, 8.242, 6.36], [9.301, 0.424, 6.758], [4.982, 8.329, 10.334], [4.896, 7.31, 9.07], [1.675, 0.043, 8.946], [8.517, 4.153, 8.448], [9.757, 8.275, 7.491], [2.667, 0.768, 7.908], [8.42, 10.028, 10.437], [7.025, 2.282, 11.2], [5.683, 2.139, 12.107], [6.628, 7.547, 6.646], [4.432, 5.885, 9.749], [2.522, 10.471, 12.037], [4.051, 2.109, 10.056], [7.668, 7.907, 12.26], [4.367, 3.67, 6.363], [4.709, 8.181, 11.94], [9.961, 9.791, 10.907], [10.104, 5.174, 11.609], [8.507, 4.982, 11.388], [0.734, 7.587, 12.044], [2.022, 5.938, 6.195], [6.277, 7.185, 8.212], [7.65, 8.669, 10.836], [3.202, 4.806, 6.228], [3.911, 0.792, 6.898], [8.727, 9.536, 7.409], [6.543, 2.598, 9.682], [3.847, 7.892, 7.964], [10.456, 8.983, 12.242], [3.892, 2.138, 5.94], [4.679, 3.568, 7.952], [0.535, 7.675, 8.298], [0.061, 2.708, 6.489], [7.959, 3.482, 11.855], [7.195, 4.681, 5.99], [7.486, 8.92, 6.578], [1.434, 8.998, 8.542], [0.747, 5.16, 5.478], [6.988, 0.06, 14.212], [3.81, 9.864, 6.117], [0.028, 6.981, 9.677], [7.894, 0.891, 11.209], [6.137, 8.209, 12.781], [3.088, 1.472, 12.415], [7.202, 4.192, 7.528], [10.064, 4.243, 6.139], [7.806, 6.283, 12.088], [3.624, 5.547, 11.142], [5.148, 2.332, 8.88], [7.341, 6.294, 5.929], [0.371, 0.977, 8.744], [4.139, 2.464, 11.638], [2.193, 0.016, 10.464], [2.702, 7.331, 5.605], [9.688, 4.899, 7.591], [8.979, 2.593, 8.564], [5.714, 4.137, 5.512], [2.045, 5.636, 10.814], [3.908, 4.071, 11.765], [8.234, 4.96, 9.803], [9.943, 1.676, 7.613], [4.047, 6.715, 12.194], [5.21, 1.019, 7.894], [3.686, 9.378, 12.337], [9.929, 0.916, 26.68], [6.121, 10.48, 16.865], [4.893, 4.245, 20.807], [1.18, 3.309, 24.664], [2.932, 4.727, 25.145], [1.18, 2.064, 26.252], [8.186, 7.309, 26.255], [4.541, 10.373, 18.469], [6.432, 4.728, 25.145], [9.755, 0.481, 21.406], [6.635, 7.11, 22.346], [8.27, 8.34, 22.618], [8.185, 1.777, 16.934], [6.38, 5.526, 21.027], [8.185, 9.566, 20.996], [8.191, 8.558, 24.673], [9.087, 1.035, 19.346], [1.182, 5.837, 24.865], [9.933, 9.973, 25.158], [1.183, 8.558, 24.672], [2.985, 0.5, 21.359], [7.829, 1.554, 21.928], [9.936, 8.605, 26.635], [2.931, 8.607, 26.628], [8.181, 2.062, 26.25], [2.93, 3.359, 26.62], [0.398, 4.969, 16.775], [4.465, 3.342, 22.472], [9.93, 3.358, 26.625], [4.681, 0.588, 24.861], [4.664, 6.932, 20.72], [9.919, 4.554, 23.092], [6.431, 4.254, 22.945], [9.96, 7.472, 22.465], [4.673, 8.177, 22.407], [8.369, 3.405, 22.501], [4.683, 5.841, 24.857], [1.638, 5.092, 14.249], [6.429, 3.358, 26.616], [2.962, 4.531, 23.084], [2.929, 9.975, 25.154], [4.695, 6.634, 18.766], [2.936, 6.164, 26.673], [3.176, 0.245, 16.841], [8.183, 0.585, 24.866], [1.078, 10.155, 21.33], [4.7, 9.651, 20.779], [3.067, 9.725, 22.953], [2.931, 0.918, 26.676], [1.797, 7.827, 20.416], [1.179, 0.586, 24.867], [4.679, 3.315, 24.662], [6.431, 9.976, 25.154], [6.526, 6.042, 19.108], [6.433, 6.165, 26.673], [4.831, 2.167, 17.929], [8.187, 3.309, 24.664], [8.184, 5.838, 24.861], [1.368, 8.149, 22.513], [6.428, 0.249, 21.365], [4.68, 2.064, 26.246], [4.684, 7.311, 26.252], [9.932, 6.163, 26.678], [9.933, 4.724, 25.15], [1.262, 5.999, 21.785], [1.183, 7.31, 26.256], [3.065, 7.244, 22.927], [6.434, 8.607, 26.625], [10.213, 2.415, 21.748], [4.682, 8.563, 24.669], [6.429, 0.918, 26.674], [1.188, 3.89, 22.294], [7.957, 0.493, 18.083], [2.96, 0.55, 19.377], [2.658, 5.996, 18.764], [0.81, 9.71, 17.987], [6.479, 0.463, 19.233], [5.465, 3.095, 15.394], [9.667, 9.987, 23.105], [9.003, 8.622, 12.994], [6.367, 9.63, 23.013], [4.678, 5.005, 17.313], [9.533, 4.027, 14.508], [1.349, 6.172, 19.934], [2.556, 2.338, 21.972], [8.566, 9.545, 17.537], [1.458, 0.54, 17.196], [9.119, 1.576, 14.26], [0.979, 1.952, 18.032], [2.86, 3.153, 16.234], [10.048, 6.779, 14.826], [4.549, 9.266, 14.884], [0.619, 0.643, 15.686], [9.562, 3.775, 18.769], [6.14, 9.547, 15.33], [4.588, 8.454, 18.085], [0.174, 5.232, 15.085], [4.93, 1.474, 21.89], [4.457, 3.364, 16.728], [6.954, 8.089, 15.536], [1.203, 4.309, 20.217], [10.344, 6.38, 19.173], [8.093, 4.438, 20.845]]}, "structure_after_r2SCAN": {"cell_angstrom": [10.5, 10.5, 32.0], "elements": "O O O Si O O Si O O Si Si Si O O Si Si O Si O Si O Si Si Si O O Si O Si O O O Si Si O O Si O O Si O O Si O O O O O O O O O O Si O Si Si O O Si O O O O O O O O Si O O O O O O O Hf Hf Hf Hf Hf Hf O Hf O Hf O O O O Hf O Hf O O O Hf O O Hf O O O O O O Hf Hf O O O O Hf Hf O O O O O O O O O O Hf O O O O O Hf Hf Hf Hf O Hf O Hf O O O O O Hf Tc O O O O O O O O O O Tc O O Tc Ba O O O O O Ba Tc O Tc O Tc O O O O", "tags": "1001000010000011101111011111001000101000010000101111001100011000011101012112222121111112122211222211221111112121212121112122212122112222121212211111111111111111111111111111111", "positions_angstrom": [[1.095, 10.065, 12.855], [1.394, 6.51, 7.577], [8.62, 4.161, 5.32], [0.611, 6.351, 11.037], [8.257, 10.079, 8.86], [5.277, 7.773, 5.792], [3.845, 8.242, 6.36], [9.301, 0.424, 6.758], [4.97, 8.334, 10.336], [4.896, 7.31, 9.07], [1.675, 0.043, 8.946], [8.517, 4.153, 8.448], [9.757, 8.275, 7.491], [2.667, 0.768, 7.908], [8.398, 10.036, 10.444], [7.017, 2.288, 11.227], [5.656, 2.14, 12.112], [6.628, 7.547, 6.646], [4.418, 5.891, 9.743], [2.53, 10.456, 12.038], [4.036, 2.098, 10.045], [7.657, 7.904, 12.256], [4.367, 3.67, 6.363], [4.727, 8.185, 11.954], [9.945, 9.824, 10.922], [10.081, 5.228, 11.604], [8.486, 4.995, 11.376], [0.761, 7.64, 12.018], [2.022, 5.938, 6.195], [6.277, 7.185, 8.212], [7.664, 8.652, 10.822], [3.202, 4.806, 6.228], [3.911, 0.792, 6.898], [8.727, 9.536, 7.409], [6.524, 2.613, 9.699], [3.847, 7.892, 7.964], [10.431, 9.003, 12.242], [3.892, 2.138, 5.94], [4.679, 3.568, 7.952], [0.535, 7.675, 8.298], [0.061, 2.708, 6.489], [7.929, 3.518, 11.822], [7.195, 4.681, 5.99], [7.486, 8.92, 6.578], [1.434, 8.998, 8.542], [0.747, 5.16, 5.478], [8.118, 0.408, 14.804], [3.81, 9.864, 6.117], [0.028, 6.988, 9.67], [7.826, 0.874, 11.176], [6.146, 8.252, 12.786], [3.056, 1.476, 12.405], [7.202, 4.192, 7.528], [10.064, 4.243, 6.139], [7.757, 6.282, 12.067], [3.624, 5.557, 11.147], [5.148, 2.332, 8.88], [7.341, 6.294, 5.929], [0.371, 0.977, 8.744], [4.128, 2.462, 11.626], [2.19, -0.016, 10.468], [2.702, 7.331, 5.605], [9.688, 4.899, 7.591], [8.979, 2.593, 8.564], [5.714, 4.137, 5.512], [2.042, 5.667, 10.838], [3.878, 4.066, 11.743], [8.245, 4.988, 9.78], [9.943, 1.676, 7.613], [4.08, 6.71, 12.196], [5.21, 1.019, 7.894], [3.685, 9.367, 12.38], [11.047, 1.657, 27.387], [7.047, 10.819, 17.413], [5.993, 5.012, 21.517], [2.298, 4.05, 25.371], [4.051, 5.467, 25.852], [2.298, 2.804, 26.959], [9.304, 8.049, 26.962], [5.63, 10.861, 19.176], [7.55, 5.468, 25.852], [10.899, 1.2, 22.134], [7.763, 7.866, 23.125], [9.397, 9.091, 23.336], [9.283, 1.919, 17.487], [7.515, 6.25, 21.846], [9.302, 10.302, 21.664], [9.309, 9.298, 25.38], [10.32, 1.718, 19.952], [2.3, 6.578, 25.572], [11.051, 10.713, 25.865], [2.302, 9.299, 25.379], [4.102, 1.234, 22.033], [8.934, 2.331, 22.427], [11.054, 9.346, 27.342], [4.049, 9.347, 27.335], [9.299, 2.802, 26.957], [4.048, 4.1, 27.327], [0.652, 5.016, 16.811], [5.566, 4.063, 23.169], [11.048, 4.098, 27.332], [5.799, 1.329, 25.568], [5.842, 7.656, 21.474], [11.028, 5.293, 23.801], [7.538, 4.982, 23.65], [11.073, 8.213, 23.181], [5.794, 8.919, 23.15], [9.504, 4.099, 23.237], [5.801, 6.582, 25.564], [2.07, 5.541, 14.434], [7.547, 4.099, 27.323], [4.065, 5.23, 23.791], [4.048, 10.716, 25.861], [5.806, 7.14, 19.574], [4.054, 6.905, 27.38], [4.255, 0.632, 17.61], [9.302, 1.325, 25.573], [2.21, 10.865, 22.064], [5.848, 10.37, 21.412], [4.221, 10.457, 23.624], [4.049, 1.659, 27.383], [2.784, 8.504, 21.083], [2.297, 1.327, 25.574], [5.797, 4.055, 25.369], [7.549, 10.716, 25.861], [7.681, 6.608, 19.857], [7.551, 6.905, 27.38], [5.92, 2.678, 18.555], [9.305, 4.05, 25.371], [9.302, 6.578, 25.568], [2.493, 8.835, 23.206], [7.537, 0.975, 22.055], [5.798, 2.805, 26.953], [5.802, 8.051, 26.959], [11.05, 6.903, 27.385], [11.051, 5.465, 25.857], [2.403, 6.691, 22.46], [2.301, 8.05, 26.963], [4.203, 7.969, 23.631], [7.552, 9.347, 27.332], [11.334, 3.083, 22.611], [5.8, 9.304, 25.376], [7.547, 1.658, 27.381], [2.283, 4.631, 23.005], [9.173, 0.961, 18.89], [4.04, 1.154, 20.034], [3.754, 6.568, 19.541], [1.821, 10.479, 19.061], [7.631, 1.092, 19.818], [7.213, 3.855, 16.401], [10.744, 10.746, 23.81], [9.007, 8.572, 12.986], [7.499, 10.415, 23.707], [5.736, 5.527, 18.093], [10.319, 3.885, 14.361], [2.376, 6.842, 20.588], [3.668, 3.1, 22.544], [9.602, 9.896, 18.527], [2.617, 1.134, 18.129], [10.473, 1.448, 14.904], [2.302, 2.714, 18.69], [4.465, 3.671, 16.39], [10.084, 6.659, 14.814], [5.41, 10.247, 15.136], [1.768, 1.082, 16.608], [10.295, 4.816, 19.369], [6.945, 10.091, 15.797], [5.662, 8.941, 18.867], [0.539, 5.296, 15.111], [6.031, 2.184, 22.585], [5.819, 3.934, 17.365], [7.347, 8.458, 15.891], [1.983, 5.044, 20.894], [11.444, 7.128, 19.679], [9.245, 5.208, 21.631]]}, "run_times": ["melt and quench of 2 cells with the learned potential PET-MAD, 64 runs (175 atoms): 2,248 to 10,662 s each on 4 vCPUs (AMD EPYC, Intel Xeon).", "r²SCAN relaxation, 127 runs (175 atoms): 218 to 2,602 s each on 16 vCPUs (AMD EPYC, Intel Xeon).", "HSE06 single point, 2 runs (175 atoms): 895 to 1,028 s each on 16 vCPUs (AMD EPYC)."]}